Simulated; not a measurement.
{"formula": "ScWIr6", "space_group": "P4/mmm", "property": "relaxed structure and formation energy", "method": {"name": "r²SCAN", "program": "our DFT code", "known_error": "On alloys and other crystals with few anions or none in our tests, it missed measured formation enthalpies by 0.05 eV per atom and volumes by 1.5% on average. Its competing phases and elements may have used any of our builds. Put on one zero, their energies agreed within 0.13 meV per atom in nine of ten, but about one magnetic run in fifty ended in another state."}, "notes": ["A learned potential took the relaxation's first steps, and DFT finished it. No distortion of lower symmetry was looked for, except any that an order of spins or orbitals brings, so the crystal may be unstable against one.", "The values with spin–orbit coupling rest on a further run, with no atom moved. All the others leave it out. In our tests on six compounds, our DFT code and VASP differed by 0.01 eV per atom on average in the coupling's effect on the formation energy.", "The hull is built from a list of measured and predicted phases of these elements, in the same method. Most of those were relaxed by a learned potential and then loosely by DFT, which in a few left the potential's cell as it was.", "In our tests the cohesive energies of 22 transition metals missed by 0.4 eV per atom on average, and a compound carries its elements' errors in proportion.", "The states at the Fermi level are averaged over about 0.1 eV.", "A label such as Ir1 counts that element's sites, in the structure's order.", "The formation energy is relative to hcp Sc (ferromagnetic in r²SCAN, unlike the real metal; the moments lower that metal by about 40 meV per Sc atom), bcc W and fcc Ir.", "Our list of phases has no other structure of this formula, so none was compared."], "structure": {"cell": {"a": 5.503, "c": 3.885}, "sites": [["Sc", "1a", 0, 0, 0], ["W", "1c", 0.5, 0.5, 0], ["Ir", "2f", 0, 0.5, 0], ["Ir", "4k", 0.2569, 0.2569, 0.5]], "relaxed_in": "r²SCAN", "before_relaxation": {"source": "a guess, made by putting other elements into another crystal's structure, and relaxing or resizing it with learned potentials", "space_group": "P4/mmm", "cell": {"a": 5.511, "c": 3.886}, "sites": [["Sc", "1a", 0, 0, 0], ["W", "1c", 0.5, 0.5, 0], ["Ir", "2f", 0, 0.5, 0], ["Ir", "4k", 0.2568, 0.2568, 0.5]]}}, "values": {"formation_energy_eV_per_atom": -0.584, "energy_above_hull_meV_per_atom": 0, "cohesive_energy_eV_per_atom": 7.43, "band_gap_eV": 0.0, "states_at_fermi_level_per_eV_per_atom": 0.45, "unenhanced_sommerfeld_coefficient_mJ_per_K2_per_mol_of_atoms": 1.06, "density_g_per_cm3": 19.5, "volume_Å3_per_atom": 14.71, "magnetic_order": "none", "formation_energy_with_spin_orbit_eV_per_atom": -0.572, "band_gap_with_spin_orbit_eV": 0.0, "states_at_fermi_level_with_spin_orbit_per_eV_per_atom": 0.48, "dimensions_of_bonding": 3, "is_polar": false, "nearest_neighbours_Å": {"Ir–Ir": 2.68, "W–Ir": 2.71, "Sc–Ir": 2.75}, "neighbours": {"Sc": "12 Ir (4 at 2.75 and 8 at 2.79 Å) [cuboctahedron]", "W": "12 Ir (8 at 2.71 and 4 at 2.75 Å) [cuboctahedron]", "Ir1": "8 Ir at 2.75 Å, 2 Sc at 2.75 Å and 2 W at 2.75 Å [cuboctahedron]", "Ir2": "8 Ir (2 at 2.68, 4 at 2.75 and 2 at 2.83 Å), 2 W at 2.71 Å and 2 Sc at 2.79 Å [cuboctahedron]"}, "shortest_distances_of_other_pairs_Å": {"Sc–Sc": 3.89, "W–W": 3.89, "Sc–W": 3.89}, "lowest_mixture_of_other_formulas": [{"formula": "WIr3", "space_group": "P6_3/mmc", "share_of_atoms": 0.5, "formation_energy_eV_per_atom": -0.367, "structure_is_from": "the Materials Project"}, {"formula": "ScIr2", "space_group": "P6_3/mmc", "share_of_atoms": 0.3, "formation_energy_eV_per_atom": -0.848, "structure_is_from": "OQMD"}, {"formula": "ScIr7", "space_group": "Fm-3m", "share_of_atoms": 0.2, "formation_energy_eV_per_atom": -0.389, "structure_is_from": "Alexandria"}], "energy_above_that_mixture_meV_per_atom": -68}, "notes_on_the_results": {"notes": ["The ScIr₂ in the mixture lies 37 meV per atom below a measured form, which is in space group Fd-3m (COD 2310175).", "The relaxed crystal is itself among the listed phases, one built by analogy with a form of ScWRh₆.", "No lower state came from starting with parallel spins."]}, "run_times": {"relaxation_and_ground_state": ["The learned potential PET-MAD, first guess at the structure, which DFT may not use (8 atoms): 9 s on 4 vCPUs (Intel Xeon).", "Our DFT code, r²SCAN single point, 5 runs (8 atoms): from 8 s (72 k-points, spin-polarised) to 15 s (784 k-points) on 4 vCPUs (AMD EPYC), summing to 56 s.", "Our DFT code, r²SCAN relaxation (8 atoms, 300 k-points, 5 steps): 14 s on 4 vCPUs (AMD EPYC).", "Our DFT code, r²SCAN single point with band energies (8 atoms, 350 k-points, bands at 194 k-points): 17 s on 4 vCPUs (AMD EPYC).", "Our DFT code, r²SCAN single point with density of states (8 atoms, 250 k-points, 2,000-point k-mesh for the density of states): 18 s on 4 vCPUs (AMD EPYC).", "Our DFT code, r²SCAN+SOC single point with density of states (8 atoms, 250 k-points, 2,000-point k-mesh for the density of states): 22 s on 16 vCPUs (AMD EPYC).", "Together these used 13 vCPU-minutes."]}}